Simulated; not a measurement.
{"title": "As in place of Si, by its depth in H-covered Si(111)", "sort": "surface segregation", "process": "epitaxy on Si from the vapour, or its doping, pretreatment or contamination", "equation": "As (deep) + Si (shallow) → As (shallow) + Si (deep)", "surface": "H-covered Si(111): unreconstructed. Each dangling bond bears H.", "series": [{"series": "surface segregation, as the face changes (dopant: As; crystal: Si; cover: H)", "what_changes": "the face", "here": "(111)"}, {"series": "surface segregation, as the dopant changes (crystal: Si; face: (111); cover: H)", "what_changes": "the dopant", "here": "As"}, {"series": "surface segregation, as the crystal changes (dopant: As; face: (111); cover: H)", "what_changes": "the crystal", "here": "Si"}], "method": {"slab": "The slab has 12 atomic layers, and was built at the bulk's r²SCAN+rVV10 lattice constants. Its lowest two layers are held, as is the underside's ending of H. The top's reconstruction and cover were chosen, and weren't tested against others. The dopant was relaxed from the lattice's sites. No other form, such as an interstitial, was searched for. For this record DFT relaxed all but the 27 held atoms of the slab's 126 (Si₁₀₇AsH₁₈), in a periodic cell of 11.53 by 11.53 Å at 120° (1.15 nm²) that is 32.5 Å high.", "dft": "Plane-wave PAW DFT in our DFT code, with a cutoff of 510 eV (around which the plane waves fade out), a 2×2 mesh of k-points shifted from Γ by 0.5 and 0.5 of a step, Gaussian smearing of 0.02 eV and a dipole correction. Each gas is one molecule in a box, at the same cutoff. Structures were converged on r²SCAN+rVV10's own forces, to 0.03 eV/Å unless a doubt says otherwise, by our optimiser, in which a learned potential only chooses the next point. Each energy is then a single point with a search for lower electronic states, magnetic ones included. The values in HSE06-D3(BJ), rev-vdW-DF2 and RPBE are such single points on r²SCAN+rVV10's structures, and not those methods' own minima or saddles. RPBE has no dispersion term, so can put a state that dispersion binds, as it does a large adsorbed molecule, far too high.", "search": "Each slab was relaxed by DFT from the built lattice, with no search for rebuilt forms, so a lower form may exist."}, "known_errors": ["This sort of step missed our check against measurements. Against 6 measured segregation enthalpies on Si(001) and Ge(001), r²SCAN+rVV10 was off by 0.29 eV on average (53% of their mean size), and too low in 4. On the same structures the error was 0.30 eV (53%) in HSE06-D3(BJ), 0.26 eV (47%) in rev-vdW-DF2, 0.28 eV (51%) in RPBE. Of 9 differences over 0.3 eV between those cases, r²SCAN+rVV10 had the right sign in 8, and was off by 0.39 eV (72%) on average. The references are all one laboratory's, from growth that may not have reached equilibrium, and no compound was checked.", "On our structures, mostly of non-metals, VASP's single points repeated 133 of r²SCAN+rVV10's barriers to 0.008 eV on average (1% of their mean size), and 159 reaction energies to 0.012 eV (1%). A finer k-mesh moved such values by under 0.01 eV on average (under 1%), and by 0.17 eV at most.", "Segregation energies can depend more on the k-mesh than that average, where the dopant gives a carrier. A dopant can also give its carrier to the surface's own states, and its energy then needn't have levelled off by the deep reference's layer.", "Energies are electronic ones, extrapolated to no smearing, with no zero-point, thermal or entropy terms and no spin–orbit coupling. They hold for this slab and coverage, and the slab's size wasn't varied for this case."], "values": [{"quantity": "segregation energy to the top atomic layer", "definition": "The neutral slab's energy with the As atom there, less that with it in the eighth atomic layer, so it's negative where the shallower site is favoured. There is one As atom to 115 Å² of the face, so neither state is the dilute bulk's. In a covered site the As atom starts bonded to that site's H.", "eV": {"r²SCAN+rVV10": 0.38, "HSE06-D3(BJ)": 0.39, "rev-vdW-DF2": 0.37, "RPBE": 0.36}, "agreement": "The slab's 3 methods with dispersion agree on the sign, and span 0.02 eV, or 5% of r²SCAN+rVV10's value. RPBE, without dispersion, has the same sign as r²SCAN+rVV10."}, {"quantity": "segregation energy to the second atomic layer", "definition": "As for the value before, at this site.", "eV": {"r²SCAN+rVV10": 0.06, "HSE06-D3(BJ)": 0.07, "rev-vdW-DF2": 0.06, "RPBE": 0.07}, "agreement": "The slab's 3 methods with dispersion agree on the sign, and span 0.01 eV. RPBE, without dispersion, has the same sign as r²SCAN+rVV10."}, {"quantity": "segregation energy to the third atomic layer", "definition": "As for the value before, at this site.", "eV": {"r²SCAN+rVV10": 0.06, "HSE06-D3(BJ)": 0.05, "rev-vdW-DF2": 0.06, "RPBE": 0.06}, "agreement": "The slab's 3 methods with dispersion agree on the sign, and span 0.01 eV. RPBE, without dispersion, has the same sign as r²SCAN+rVV10."}, {"quantity": "segregation energy to the fourth atomic layer", "definition": "As for the value before, at this site.", "eV": {"r²SCAN+rVV10": 0.02, "HSE06-D3(BJ)": 0.02, "rev-vdW-DF2": 0.02, "RPBE": 0.02}, "agreement": "The slab's 3 methods with dispersion agree on the sign, and span 0.00 eV."}, {"quantity": "segregation energy to the top atomic layer, with that site's H gone to the gas as ½ H₂", "definition": "The energy of the slab with a bare As atom in its top layer and of half a H₂ molecule, less that of the wholly covered slab with the As atom in the eighth atomic layer.", "eV": {"r²SCAN+rVV10": -0.7, "HSE06-D3(BJ)": -0.68, "rev-vdW-DF2": -0.73, "RPBE": -0.9}, "agreement": "The slab's 3 methods with dispersion agree on the sign, and span 0.05 eV, or 7% of r²SCAN+rVV10's value. RPBE, without dispersion, has the same sign as r²SCAN+rVV10."}], "notes": ["In HSE06-D3(BJ) the total moment of 5 of the states doesn't fit the number of electrons, since levels are partly filled over the k-points. A state with a gap may lie lower in that method."], "states": {"about": "All of these are r²SCAN+rVV10's, unless a key names another method. An atom's number is its place in the cell, and a bonded neighbour is any atom within about 1.3 times the sum of the covalent radii, which at a saddle can be a mere contact. Bader's charges are left out where their basins were doubtful, and on a slab with covalent bonds between like atoms, where their signs can mislead. Löwdin's are on another scale, and are too positive by the electrons that their orbitals miss, as their mean shows. A slab's gap and edges are those of the whole thin slab at its k-points, surface states and underside included, so they aren't the material's own. Those points omit Γ, so they can overstate even the slab's gap, and serve only to compare states. Where a molecule has no bound empty level, its LUMO is a state of its box. The dipole is the whole cell's, and is positive where its positive end is on top.", "each": [{"state": "As in the top atomic layer", "formula": "Si₁₀₇AsH₁₈", "forms_relaxed_by_dft": 1, "bonded_neighbours_Å": {"As5": "H125 1.51, Si18 2.41, Si17 2.41, Si14 2.41"}, "loewdin_charges_e": {"As5": 0.14, "mean of all atoms": 0.04}, "gap_eV": {"r²SCAN+rVV10": 0.0, "HSE06-D3(BJ)": 0.0}, "dipole_e_Å": 0.33, "positions_Å": "As5 1.97 5.52 23.77; Si14 1.94 3.20 23.12; Si17 -0.04 6.68 23.11; Si18 3.96 6.71 23.12; H125 1.96 5.52 25.28"}, {"state": "As in the second atomic layer", "formula": "Si₁₀₇AsH₁₈", "forms_relaxed_by_dft": 1, "bonded_neighbours_Å": {"As14": "Si23 2.40, Si5 2.40, Si1 2.40, Si2 2.41"}, "loewdin_charges_e": {"As14": 0.02, "mean of all atoms": 0.04}, "gap_eV": {"r²SCAN+rVV10": 0.0, "HSE06-D3(BJ)": 0.0}, "dipole_e_Å": 0.27, "positions_Å": "Si1 0.00 2.16 23.90; Si2 3.92 2.18 23.91; Si5 1.97 5.58 23.90; As14 1.95 3.31 23.10; Si23 1.95 3.31 20.70"}, {"state": "As in the third atomic layer", "formula": "Si₁₀₇AsH₁₈", "forms_relaxed_by_dft": 1, "bonded_neighbours_Å": {"As23": "Si14 2.40, Si32 2.42, Si28 2.42, Si31 2.42"}, "loewdin_charges_e": {"As23": 0.03, "mean of all atoms": 0.04}, "gap_eV": {"r²SCAN+rVV10": 0.0, "HSE06-D3(BJ)": 0.0}, "dipole_e_Å": 0.15, "positions_Å": "Si14 1.96 3.31 23.17; As23 1.96 3.31 20.77; Si28 1.93 1.01 20.01; Si31 -0.03 4.46 20.01; Si32 3.94 4.48 20.01"}, {"state": "As in the fourth atomic layer", "formula": "Si₁₀₇AsH₁₈", "forms_relaxed_by_dft": 1, "bonded_neighbours_Å": {"As31": "Si40 2.42, Si26 2.42, Si22 2.42, Si23 2.42"}, "loewdin_charges_e": {"As31": 0.03, "mean of all atoms": 0.04}, "gap_eV": {"r²SCAN+rVV10": 0.0, "HSE06-D3(BJ)": 0.0}, "dipole_e_Å": 0.12, "positions_Å": "Si22 -1.95 3.26 20.82; Si23 2.01 3.28 20.83; Si26 0.05 6.71 20.82; As31 0.02 4.42 20.03; Si40 0.02 4.43 17.61"}, {"state": "As in the eighth atomic layer", "formula": "Si₁₀₇AsH₁₈", "forms_relaxed_by_dft": 1, "bonded_neighbours_Å": {"As68": "Si77 2.42, Si55 2.42, Si59 2.42, Si56 2.42"}, "loewdin_charges_e": {"As68": 0.03, "mean of all atoms": 0.04}, "gap_eV": {"r²SCAN+rVV10": 0.0, "HSE06-D3(BJ)": 0.0}, "dipole_e_Å": -0.06, "positions_Å": "Si55 -0.03 2.16 14.56; Si56 3.92 2.18 14.56; Si59 1.96 5.61 14.56; As68 1.94 3.32 13.76; Si77 1.93 3.32 11.35"}, {"state": "As in the top atomic layer, without that site's H", "formula": "Si₁₀₇AsH₁₇", "forms_relaxed_by_dft": 1, "bonded_neighbours_Å": {"As5": "Si14 2.40, Si18 2.40, Si17 2.41"}, "loewdin_charges_e": {"As5": -0.13, "mean of all atoms": 0.04}, "gap_eV": {"r²SCAN+rVV10": 1.1, "HSE06-D3(BJ)": 1.51}, "band_edges_from_the_vacuum_eV": {"r²SCAN+rVV10": {"highest_filled": -5.02, "lowest_empty": -3.92}, "HSE06-D3(BJ)": {"highest_filled": -5.24, "lowest_empty": -3.73}}, "dipole_e_Å": -0.05, "positions_Å": "As5 1.93 5.55 24.21; Si14 1.93 3.38 23.17; Si17 0.05 6.63 23.17; Si18 3.80 6.63 23.17"}, {"state": "H₂ in the gas", "formula": "H₂", "bonded_neighbours_Å": {"H1": "H2 0.74"}, "loewdin_charges_e": {"H1": 0.04, "mean of all atoms": 0.04}, "homo_lumo_gap_eV": {"r²SCAN+rVV10": 10.91, "HSE06-D3(BJ)": 11.48}}]}, "run_times": ["r²SCAN+rVV10 relaxation in our DFT code, with the learned potential PET-MAD choosing the steps, 6 runs (125 to 126 atoms): 75 to 307 s each on 16 vCPUs (AMD EPYC, Intel Xeon).", "r²SCAN+rVV10 single point in our DFT code, with a search for lower electronic states, 6 runs (125 to 126 atoms): 117 to 253 s each on 16 vCPUs (AMD EPYC).", "r²SCAN+rVV10 relaxation of a molecule in our DFT code, with the learned potential PET-MAD choosing the steps (2 atoms): 15 s on 8 vCPUs (AMD EPYC).", "r²SCAN+rVV10 single point of a molecule in our DFT code, with a search for lower electronic states (2 atoms): 18 s on 8 vCPUs (AMD EPYC).", "rev-vdW-DF2 single point in our DFT code, with a search for lower electronic states, 6 runs (125 to 126 atoms): 110 to 239 s each on 16 vCPUs (AMD EPYC, Intel Xeon).", "RPBE single point in our DFT code, with a search for lower electronic states, 6 runs (125 to 126 atoms): 71 to 149 s each on 16 vCPUs (AMD EPYC).", "HSE06-D3(BJ) single point in our DFT code, with a search for lower electronic states, 6 runs (125 to 126 atoms): 17 to 32 s each on one H200.", "rev-vdW-DF2 single point of a molecule in our DFT code, with a search for lower electronic states (2 atoms): 9 s on 8 vCPUs (AMD EPYC).", "RPBE single point of a molecule in our DFT code, with a search for lower electronic states (2 atoms): 6 s on 8 vCPUs (AMD EPYC).", "HSE06-D3(BJ) single point of a molecule in our DFT code, with a search for lower electronic states (2 atoms): 9 s on 8 vCPUs (AMD EPYC).", "ωB97M-V single point of a molecule in our DFT code, with a search for lower electronic states (2 atoms): 22 s on 8 vCPUs (AMD EPYC)."]}